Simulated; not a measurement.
{"formula": "BaNi2In2", "space_group": "C2/m", "property": "plasma frequency and Fermi velocity", "method": {"name": "r²SCAN", "program": "The DFT code and BoltzTraP2 26.3.1", "known_error": "In our tests on 28 metals, its plasma frequencies missed the measured ones by 13% in the median and were mostly too high, most of all in the magnets Fe and FeSn, at 1.7 and 2.6 times the measured."}, "notes": ["BoltzTraP2 interpolated the bands from 3958 irreducible k-points. The sums over the Fermi surface are at 300 K, without spin–orbit coupling. The plasma frequency is Drude's, unscreened. All electrons are taken to have one mean free path λ, which isn't calculated. Correlations that make electrons heavier are left out."], "structure": {"cell": {"a": 10.989, "b": 4.278, "c": 4.99, "beta": 103.99}, "sites": [["Ba", "2a", 0, 0, 0], ["Ni", "4i", 0.2552, 0, 0.8743], ["In", "4i", 0.3375, 0, 0.4139]], "relaxed_in": "r²SCAN", "starting_structure": "a calculated one from the Alexandria database"}, "values": {"plasma_frequency_eV": 3.95, "rms_fermi_velocity_1e5_m_per_s": 4.69, "resistivity_times_mean_free_path_1e-16_ohm_m2": 15.8, "lowest_plasma_frequency_eV": 3.22, "highest_plasma_frequency_eV": 4.55, "resistivity_times_mean_free_path_along_best_axis_1e-16_ohm_m2": 11.3, "resistivity_times_mean_free_path_along_worst_axis_1e-16_ohm_m2": 24.0}, "ground_state": {"method": "r²SCAN", "program": "dft", "energy_above_hull_meV_per_atom": 107, "magnetic_order": "none"}, "notes_on_the_results": {"notes": ["The plasma frequency is 4.55 eV along b, 3.97 at 5° from the normal to the ab plane and 3.22 at 5° from a, with a root mean square of 3.95. On their own k-mesh, these sums have 0.62 states per eV and atom at the Fermi level.", "The resistivity times λ is 11.3 × 10⁻¹⁶ Ω m² along b, 16.8 at 4° from the normal to the ab plane and 24.0 at 4° from a, with a harmonic mean of 15.8."]}, "run_times": {"this_property": ["r²SCAN single point with band energies (5 atoms, 420 k-points, bands at 208 k-points): 20 s on 4 vCPUs (AMD EPYC).", "r²SCAN single point with band energies, 7 runs (5 atoms, 420 k-points): from 10 s (bands at 320 k-points) to 24 s (bands at 1,979 k-points) on 16 vCPUs (AMD EPYC), summing to 1.8 min.", "BoltzTraP2, band interpolation and Boltzmann transport, 3 runs (5 atoms, 4 bands): from 4 s (208 irreducible k-points) to 11 s (1,429 irreducible k-points) on 4 vCPUs (Intel Xeon), summing to 20 s.", "BoltzTraP2, band interpolation and Boltzmann transport (5 atoms, 4 bands, 3,958 irreducible k-points): 46 s on 32 vCPUs (AMD EPYC).", "Together these used 55 vCPU-minutes."]}}